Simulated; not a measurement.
{"formula": "La6MgSn2S14", "space_group": "P3", "property": "Pockels effect", "method": {"name": "r²SCAN perturbation theory for χ⁽²⁾, the Raman tensors, the Born charges and the vibrations at Γ, in a clamped cell at 0 K and at low optical frequency", "program": "The DFT code, with our own scripts for combining those by Veithen, Gonze and Ghosez's formula", "known_error": "In our tests on ten bulk crystals with gaps over 1.5 eV in r²SCAN, a main entry was typically 16% from the measured one and 0.6 to 1.3 times it, but three or four times off against films of AlN and GaN, and other entries were rougher."}, "notes": ["r is in Voigt's notation, with x along a and z along c. Symmetry gives the entries that aren't listed, and all change sign in the inverted crystal.", "Each largest value is over all polarisations of the light and directions of the field. The field's sense, which isn't given, is the one that makes r positive, and its parts' signs follow that.", "A field E changes the refractive index n by −n³rE/2.", "Where a cation has a lone pair, as Pb, Bi and Sn can, r²SCAN can greatly overstate the polar distortion, as it did in PbTiO₃ and Sn₂P₂S₆.", "The values leave out spin–orbit coupling.", "The remaining notes are on the crystal's structure and ground state.", "The gap in r²SCAN is typically 20 to 30% too narrow, by our tests."], "values": {"largest_r_pm_per_V": 1.15, "largest_n3r_pm_per_V": 19.1, "largest_n3r_over_the_permittivity_along_the_field_pm_per_V": 0.85, "of_the_largest_r": {"light_polarised": "along c", "field": "along c", "electrons_part_pm_per_V": -0.47, "ions_part_pm_per_V": 1.62, "clamped_permittivity_along_the_field": 22.4, "vibrations_that_give_most": [{"frequency_cm-1": 114, "part_pm_per_V": 0.95, "kinetic_energy": "45% on La, 36% on Sn and 18% on S"}, {"frequency_cm-1": 49, "part_pm_per_V": 0.94, "kinetic_energy": "82% on La and 17% on S"}, {"frequency_cm-1": 217, "part_pm_per_V": -0.53, "kinetic_energy": "87% on S"}]}, "r_pm_per_V": {"r33": 1.15, "r13": -0.93, "r51": 0.27, "r41": 0.12, "r22": -0.06, "r11": 0.03}, "electrons_parts_pm_per_V": {"r33": -0.47, "r13": 0.43, "r51": 0.43, "r41": 0.0, "r22": -0.03, "r11": 0.02}, "ions_parts_pm_per_V": {"r33": 1.62, "r13": -1.37, "r51": -0.15, "r41": 0.12, "r22": -0.03, "r11": 0.01}, "refractive_indices_for_light_polarised": {"across c": 2.531, "along c": 2.552}}, "structure": {"cell": {"a": 10.38, "c": 6.04}, "sites": [["La", "3d", 0.1323, 0.3577, 0], ["La", "3d", 0.356, 0.2226, 0.4949], ["Mg", "1a", 0, 0, 0.7741], ["Sn", "1b", "1/3", "2/3", 0.4249], ["Sn", "1c", "2/3", "1/3", 0.9164], ["S", "1b", "1/3", "2/3", 0.8137], ["S", "1c", "2/3", "1/3", 0.3061], ["S", "3d", 0.0928, 0.5782, 0.2589], ["S", "3d", 0.0944, 0.2452, 0.5405], ["S", "3d", 0.2456, 0.1537, 0.0111], ["S", "3d", 0.5164, 0.0923, 0.7523]], "relaxed_in": "r²SCAN", "starting_structure": "a guess, made by putting other elements into another crystal's structure, and relaxing or resizing it with learned potentials"}, "ground_state": {"method": "r²SCAN", "program": "dft", "energy_above_hull_meV_per_atom": 0, "magnetic_order": "none"}, "notes_on_the_results": {"notes": ["The electrons' response keeps r²SCAN's own gap, which is about 2.5 eV on its k-mesh, though a mesh can miss the band edges. The cell is clamped, as above its acoustic resonances, so the part that a piezoelectric strain adds is left out.", "An assumed error of 0.06 eV/Å² in the force constants could change the largest r by about 0.13 pm/V.", "The product n³r is largest for about the same light and field as r.", "The ratio of n³r to the clamped permittivity along the field is largest for about the same light and field as r."]}, "run_times": {"this_property": ["r²SCAN DFPT Raman tensors and χ⁽²⁾ with their ground state (23 atoms, 36 k-points, further k-points of its own for the field's response): 5.6 min on 16 vCPUs (Intel Xeon).", "r²SCAN DFPT Γ-point phonons, permittivity and Born charges with their ground state (23 atoms, 36 k-points, further k-points of its own for the field's response): 2.6 min on 16 vCPUs (Intel Xeon).", "Together these used 2.2 vCPU-hours."]}}